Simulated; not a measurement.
{"formula": "C12H18ClNO2", "space_group": "P2_1", "property": "Bader charges", "method": {"name": "r²SCAN+rVV10, with Bader's analysis of the density", "program": "our DFT code", "known_error": "In our tests on over 100 crystals, our DFT code's and VASP's mean charges of an element differed by 0.01 e in the median, and by about 0.3 e at most, in perchlorates, where our DFT code's match a calculation with all the electrons."}, "notes": ["Sites are numbered by element in the order of the structure's list, and are given only where an element's atoms differ by 0.05 e or more.", "A Bader charge is not an oxidation state: in a salt it's usually smaller, and in an alloy it also counts how the atoms share the space.", "Our own script averages the atoms' charges, and gives any maximum of the density on a bond between two like atoms of a non-metal or metalloid to those atoms.", "The remaining notes are on the crystal's structure and ground state.", "In a crystal of molecules, the gap in r²SCAN+rVV10 was typically 35 to 45% narrower than by G₀W₀ in our tests."], "caution": "The crystal's structure or ground state is in some doubt; see the notes after the results.", "values": {"mean_charges_e": {"C": 0.18, "H": 0.12, "O": -1.19, "N": -1.16, "Cl": -0.75}, "charges_of_unlike_sites_e": {"C1": -0.02, "C2": -0.05, "C3": 0.06, "C4": -0.04, "C5": -0.05, "C6": -0.05, "C7": 0.31, "C8": -0.02, "C9": 0.42, "C10": 1.67, "C11": -0.04, "C12": -0.05, "H1": 0.05, "H2": 0.0, "H3": 0.04, "H4": 0.0, "H5": 0.0, "H6": 0.02, "H7": 0.03, "H8": 0.06, "H9": 0.03, "H10": 0.04, "H11": 0.07, "H12": 0.11, "H13": 0.49, "H14": 0.49, "H15": 0.09, "H16": 0.07, "H17": 0.07, "H18": 0.48, "O1": -1.14, "O2": -1.24}, "mean_basin_volumes_Å3": {"C": 9.5, "H": 6.1, "O": 16.1, "N": 12.7, "Cl": 33.3}}, "structure": {"cell": {"a": 9.416, "b": 5.472, "c": 12.491, "beta": 104.82}, "sites": [["C", "2a", 0.0222, 0, 0.2498], ["C", "2a", 0.0425, 0.3311, 0.3933], ["C", "2a", 0.1118, 0.0999, 0.3605], ["C", "2a", 0.2538, 0.0322, 0.8606], ["C", "2a", 0.2252, 0.1287, 0.956], ["C", "2a", 0.3437, 0.1572, 0.8064], ["C", "2a", 0.2746, 0.1354, 0.3607], ["C", "2a", 0.2878, 0.3512, -0.0018], ["C", "2a", 0.2587, 0.4644, 0.0995], ["C", "2a", 0.2969, 0.3448, 0.2876], ["C", "2a", 0.4054, 0.3793, 0.8479], ["C", "2a", 0.3783, 0.4746, 0.9438], ["H", "2a", 0.0702, 0.7923, 0.604], ["H", "2a", 0.0098, 0.1356, 0.1839], ["H", "2a", 0.0874, 0.4497, 0.7436], ["H", "2a", 0.0386, 0.477, 0.3327], ["H", "2a", 0.0738, 0.8382, 0.225], ["H", "2a", 0.1019, 0.4017, 0.4742], ["H", "2a", 0.1147, 0.9586, 0.4234], ["H", "2a", 0.2072, 0.8582, 0.8283], ["H", "2a", 0.1562, 0.0299, -0.0011], ["H", "2a", 0.1488, 0.5462, 0.0827], ["H", "2a", 0.3659, 0.0781, 0.7327], ["H", "2a", 0.3157, 0.9666, 0.3331], ["H", "2a", 0.3383, 0.3505, 0.5064], ["H", "2a", 0.3523, 0.0408, 0.526], ["H", "2a", 0.3395, 0.6046, 0.134], ["H", "2a", 0.4747, 0.4789, 0.8058], ["H", "2a", 0.4285, 0.6456, 0.9772], ["H", "2a", 0.4742, 0.1928, 0.4723], ["O", "2a", 0.2632, 0.275, 0.1819], ["O", "2a", 0.3347, 0.5485, 0.3208], ["N", "2a", 0.3643, 0.1853, 0.4748], ["Cl", "2a", 0.3443, 0.6873, 0.5956]], "relaxed_in": "r²SCAN+rVV10", "starting_structure": "a measured one from the Crystallography Open Database"}, "ground_state": {"method": "r²SCAN+rVV10", "program": "our DFT code", "energy_above_hull_meV_per_atom": 136, "magnetic_order": "none"}, "notes_on_the_results": {"notes": ["The basins leave out 3% of the cell, where the density is under 0.001 electrons per bohr³.", "The remaining notes are on the crystal's structure and ground state.", "The crystal's relaxation moved far from the starting structure.", "Its volume ends 9% smaller than in the measured structure from which it began. The calculation leaves out thermal and zero-point expansion."]}, "run_times": {"this_property": ["Our DFT code, r²SCAN+rVV10 single point with Bader charges (68 atoms, 60 k-points): 43 s on 16 vCPUs (AMD EPYC)."]}}